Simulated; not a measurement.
{"formula": "Sr2MnO4", "space_group": "I4/mmm", "property": "effective masses", "method": {"name": "r²SCAN+U without spin–orbit coupling or phonons, as the bare bands' conductivity masses, averaged over each edge's carriers at 300 K", "program": "The DFT code and BoltzTraP2 26.3.1", "known_error": "We have no test on magnets, whose masses depend strongly on the functional and the U."}, "notes": ["A carrier's mass is the harmonic mean over directions.", "The distance to the next band is the least at one k-point, among the states within 0.1 eV of the edge.", "The moments are held in their order, which a real crystal may have lost at 300 K. Another order, even of nearly the same energy, can halve or double a heavy mass.", "Values are capped at 50 mₑ. A heavier mass is only rough, and the interpolation's noise can make it far too light.", "These masses can depend strongly on the U, and with the same U two codes differed by a quarter in one of our tests. Real carriers in such a crystal may hop as small polarons, which are left out.", "The remaining notes are on the crystal's structure and ground state.", "In our tests on oxides, the gap in r²SCAN with a U missed measured ones by 0.5 eV on average, and was about as often too wide as too narrow.", "r²SCAN+U can choose the wrong magnetic order, or give one to a crystal that really has none."], "caution": "Some of these results are doubtful; see the notes after them.", "structure": {"cell": {"a": 3.789, "c": 12.494}, "sites": [["Sr", "4e", 0, 0, 0.3557], ["Mn", "2a", 0, 0, 0], ["O", "4c", 0, 0.5, 0], ["O", "4e", 0, 0, 0.1554]], "relaxed_in": "r²SCAN+U (U = 1.7 eV on Mn)", "starting_structure": "a measured one from the Crystallography Open Database"}, "values": {"electron_mass_mₑ": 0.43, "electron_masses_by_direction_mₑ": {"in the ab plane": 0.29, "along c": "over 50"}, "electron_density_of_states_mass_mₑ": 1.5, "effective_density_of_conduction_states_at_300_K_per_cm3": 4.7e+19, "distance_to_the_next_conduction_band_of_its_spin_eV": 1.06, "hole_mass_mₑ": 2.2, "hole_masses_by_direction_mₑ": {"in the ab plane": 3.7, "along c": 1.3}, "hole_density_of_states_mass_mₑ": 4.2, "effective_density_of_valence_states_at_300_K_per_cm3": 2.2e+20, "distance_to_the_next_valence_band_of_its_spin_eV": 0.01}, "ground_state": {"method": "r²SCAN+U", "program": "dft", "energy_above_hull_meV_per_atom": 0, "magnetic_order": "antiferromagnetic"}, "notes_on_the_results": {"notes": ["Electrons: 0.29 mₑ in the ab plane and 15000 along c, with a harmonic mean of 0.43. Their density-of-states mass, with all bands and valleys, is 1.51 mₑ. At the edge's own wavevector, the next band of its spin lies 1.43 eV higher. Among the states within 0.1 eV of the edge, that vertical distance falls to about 1.06 eV.", "The gap of these bands, 1.22 eV, is well under HSE06's, 2.36, but HSE06 can overstate the gaps of such compounds, so either may be the nearer.", "The magnetic cell is twice as large as the crystal's primitive cell. That folds the bands, so the next band can be the same one, brought from another wavevector."]}, "run_times": {"this_property": ["r²SCAN+U single point with band energies, 7 runs (14 atoms, 200 k-points, spin-polarised): from 7 s (bands at 62 k-points) to 35 s (bands at 252 k-points) on 16 vCPUs, summing to 2.0 min.", "BoltzTraP2, band interpolation and Boltzmann transport (14 atoms, 18 bands, 809 irreducible k-points): 23 s on 4 vCPUs (AMD EPYC).", "Together these used 34 vCPU-minutes."]}}